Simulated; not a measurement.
{"material": "VIr on GaN(000-1)", "family": "contacts to nitride semiconductors", "design": {"semiconductor": "GaN", "face": "(000-1)", "contact": "VIr"}, "name": "VIr on GaN(000-1)", "semiconductor": "GaN", "semiconductor_face": "(000-1)", "contact": "VIr", "contact_structure": "relaxed from COD 2310206", "contact_space_group": "Cmmm", "spin": "none, so any magnetic order is left out", "terminating_element": null, "segregated_element": null, "method": "Periodic cells of alternating semiconductor and contact, each with two interfaces and its own orientation of the contact, which takes the strain. The learned potential PET-MAD chose each cell's endings and arrangement. Our DFT code then relaxed all but the semiconductor's middle in r²SCAN (PAW, 480 eV). A barrier joins r²SCAN's Fermi level to the bulk's HSE06 band edges through the electrostatic potential in that middle, with spin–orbit coupling in the valence edge. It is the named face's, and the interface energy is the mean of that face's and the opposite one's. The interface energy is against the bulk semiconductor and the strained contact, whose strain energy is the learned potential's, at the chemical potentials given, which are in the middle of any range that is left free, and against the pure element for any added atoms. That with no reservoir has each cell at the potentials that favour it least, of those that the two crystals allow. A relaxation has settled once its forces are under 0.12 eV/Å and the next step promises under 0.03 eV, or once they are under 0.35 eV/Å and two steps have gained under 0.03 eV.", "check_against_measurements": {"summary": "This method failed its comparison with measurements on such contacts. Against published electron barriers of 13 contacts on GaN and AlN, it was 1.16 eV off (root mean square), though studies of n-type and p-type layers differ by more than that among themselves. Within one study, the difference between two contacts was 1.00 eV off, which is worse than the 0.42 eV of predicting none. AlGaN₂, BN, most compounds and interface energies are unchecked. That comparison came before the search was made to favour stoichiometric faces, and a rerun of most of its cases was still worse than predicting none. The calculated gaps of GaN and AlN are 3.15 and 5.61 eV, against a measured 3.43 (Liu et al., MRS Proceedings) and 6.02 (Physical Review B 82, 075208, 2010). So these values are this method's, and aren't known to be a real contact's.", "properties": {}}, "notes": ["with one cell, the barrier is that of the arrangement found, and another search could give a different one", "on this polar face the barrier is rough, as the potential's slope in the semiconductor's middle is followed in a straight line to the face", "every interface is clean and at 0 K; the search lets the outer 3 to 4 Å of each crystal mix, which for a reactive metal can take up most or all of the contact, as that may be only 11 Å thick", "the search is short and can miss the lowest arrangement, and the barriers have no image lowering or band bending", "the k-mesh is shifted to leave out the zone's centre, so states at a band's very edge aren't sampled; a negative barrier means that the Fermi level lies in the band, and its size is rough", "VASP supplied the band edges' small steps from the k-mesh to the true extrema, and the spin–orbit shift", "in choosing the cells, any more or less N than a stoichiometric face has was priced at whichever end of the semiconductor's range of chemical potentials favours it least", "the search could add or remove outer atoms, so the element that meets the contact needn't be the one that usually ends this face"], "caution": "Some of these results are doubtful; see the notes after them.", "electron_barrier_eV": 0.28, "hole_barrier_eV": 2.87, "hse06_band_gap_eV": 3.15, "interface_energy_J_per_m2": 0.79, "interface_energy_with_no_reservoir_J_per_m2": 1.94, "values_are": "means over the cells", "cells_without_a_result": 0, "barrier_standard_error_eV": 0.27, "barrier_standard_error_is": "from the 0.27 eV by which such a contact's cells usually scatter", "chemical_potentials_against_the_elements_eV": {"Ga": -0.65, "N": -0.65, "V": -0.61, "Ir": -0.61}, "cells": [{"contact_face": "(010)", "contact_strains_percent": [-1.8, -2.9], "area_angstrom2": 61.6, "formula": "Ga57Ir32N65V38", "electron_barrier_eV": 0.28, "hole_barrier_eV": 2.87, "interface_energy_J_per_m2": 0.79, "rough_electron_barrier_at_the_opposite_face_eV": 1.17, "k_mesh": [6, 2, 1], "largest_force_eV_per_angstrom": 0.086, "relaxation_settled": true, "thickest_mixed_layer_angstrom": 0.2, "contact_atoms": 70, "contact_atoms_over_3.6_angstrom_from_the_semiconductors": 41, "structure_from_the_learned_potential": {"lattice_angstrom": [[4.783, 2.761, 0.0], [-7.971, 8.284, 0.0], [0.664, 1.681, 37.821]], "species": ["Ir", "Ir", "Ir", "Ir", "Ir", "Ir", "Ir", "Ir", "V", "V", "V", "V", "V", "V", "V", "V", "N", "N", "N", "N", "N", "N", "N", "N", "Ga", "Ga", "Ga", "N", "N", "N", "N", "Ga", "Ga", "Ga", "Ga", "N", "N", "N", "Ga", "Ga", "Ga", "Ga", "Ga", "Ga", "Ga", "N", "N", "N", "N", "N", "N", "N", "Ga", "Ga", "Ga", "Ga", "Ga", "Ga", "Ga", "N", "N", "N", "N", "N", "N", "N", "Ga", "Ga", "Ga", "Ga", "Ga", "Ga", "Ga", "N", "N", "N", "N", "N", "N", "N", "Ga", "Ga", "Ga", "Ga", "Ga", "Ga", "Ga", "N", "N", "N", "N", "N", "N", "N", "Ga", "Ga", "Ga", "Ga", "Ga", "Ga", "Ga", "N", "N", "N", "N", "N", "N", "N", "Ga", "Ga", "Ga", "Ga", "Ga", "Ga", "Ga", "N", "N", "N", "N", "N", "N", "N", "Ga", "Ga", "Ga", "Ga", "Ga", "Ga", "Ga", "N", "N", "N", "N", "N", "N", "N", "Ga", "V", "V", "V", "V", "V", "V", "N", "Ir", "Ir", "Ir", "Ir", "Ir", "Ir", "Ir", "Ir", "V", "V", "V", "V", "V", "V", "V", "V", "Ir", "Ir", "Ir", "Ir", "Ir", "Ir", "Ir", "Ir", "V", "V", "V", "V", "V", "V", "V", "V", "Ir", "Ir", "Ir", "Ir", "Ir", "Ir", "Ir", "Ir", "V", "V", "V", "V", "V", "V", "V", "V"], "cartesian_positions_angstrom": [[-0.037, 3.624, -13.067], [2.351, 5.006, -13.04], [-2.819, 8.43, -12.727], [-5.262, 7.139, -12.728], [3.771, 2.543, -12.79], [-3.875, 4.742, -12.768], [-1.451, 6.061, -12.761], [1.346, 1.215, -12.782], [-1.886, 4.199, -10.88], [-0.488, 1.785, -10.892], [0.369, 5.49, -10.916], [1.754, 3.089, -10.924], [-4.763, 8.961, -10.787], [-0.998, 7.971, -10.78], [-2.303, 10.368, -10.78], [-3.341, 6.633, -10.772], [2.337, 5.02, -10.882], [-3.831, 4.647, -10.574], [3.709, 2.635, -10.593], [1.376, 1.168, -10.06], [-1.489, 6.13, -10.056], [-0.051, 3.648, -10.075], [-2.916, 8.579, -10.047], [-5.188, 6.99, -10.039], [0.001, 3.68, -8.14], [-3.162, 9.114, -8.105], [-4.842, 6.507, -8.099], [-3.227, 5.544, -7.501], [-3.186, 10.996, -7.506], [1.596, 2.783, -7.475], [0.025, 5.509, -7.477], [-6.404, 9.236, -8.113], [3.206, 3.664, -8.077], [-1.577, 6.398, -8.11], [-3.191, 3.703, -8.089], [-1.6, 2.755, -7.489], [-1.569, 8.24, -7.446], [-4.807, 8.325, -7.444], [-4.787, 8.296, -5.488], [-3.198, 5.531, -5.506], [-1.585, 8.272, -5.489], [-1.593, 2.761, -5.494], [0.005, 5.518, -5.499], [0.005, -0.016, -5.507], [1.594, 2.766, -5.497], [-6.387, 9.208, -4.885], [-4.784, 6.448, -4.88], [-3.182, 9.198, -4.88], [-3.187, 3.686, -4.89], [-1.594, 6.429, -4.886], [3.195, 3.678, -4.891], [-0.001, 3.68, -4.887], [-6.377, 9.204, -2.917], [-4.783, 6.443, -2.917], [-3.188, 9.204, -2.917], [-3.188, 3.682, -2.917], [-1.594, 6.443, -2.917], [3.188, 3.682, -2.917], [0.0, 3.682, -2.917], [-4.783, 8.284, -2.277], [-3.188, 5.522, -2.277], [-1.594, 8.284, -2.277], [-1.594, 2.761, -2.277], [0.0, 5.522, -2.277], [0.0, 0.0, -2.277], [1.594, 2.761, -2.277], [-4.783, 8.284, -0.32], [-3.188, 5.522, -0.32], [-1.594, 8.284, -0.32], [-1.594, 2.761, -0.32], [0.0, 5.522, -0.32], [0.0, 0.0, -0.32], [1.594, 2.761, -0.32], [-6.377, 9.204, 0.32], [-4.783, 6.443, 0.32], [-3.188, 9.204, 0.32], [-3.188, 3.682, 0.32], [-1.594, 6.443, 0.32], [3.188, 3.682, 0.32], [0.0, 3.682, 0.32], [-6.377, 9.204, 2.277], [-4.783, 6.443, 2.277], [-3.188, 9.204, 2.277], [-3.188, 3.682, 2.277], [-1.594, 6.443, 2.277], [3.188, 3.682, 2.277], [0.0, 3.682, 2.277], [-4.783, 8.284, 2.917], [-3.188, 5.522, 2.917], [-1.594, 8.284, 2.917], [-1.594, 2.761, 2.917], [0.0, 5.522, 2.917], [0.0, 0.0, 2.917], [1.594, 2.761, 2.917], [-4.782, 8.288, 4.859], [-3.187, 5.527, 4.856], [-1.597, 8.287, 4.858], [-1.593, 2.761, 4.858], [0.002, 5.527, 4.855], [0.001, 0.003, 4.86], [1.598, 2.763, 4.86], [-6.376, 9.205, 5.514], [-4.785, 6.444, 5.51], [-3.189, 9.206, 5.521], [-3.188, 3.686, 5.512], [-1.592, 6.444, 5.516], [3.191, 3.684, 5.523], [-0.0, 3.686, 5.504], [0.001, 3.684, 7.432], [-3.186, 3.691, 7.444], [-1.59, 6.448, 7.449], [-4.792, 6.452, 7.442], [1.587, 0.917, 7.449], [3.2, 3.687, 7.464], [-3.189, 9.205, 7.461], [-1.594, 2.783, 8.11], [1.589, 2.765, 8.09], [-4.792, 8.283, 8.113], [-1.587, 8.279, 8.119], [0.006, 5.519, 8.107], [-3.197, 5.538, 8.106], [-3.182, 11.038, 8.132], [-1.594, 2.813, 10.04], [1.597, 2.77, 10.007], [-4.782, 8.303, 10.042], [-1.594, 8.264, 10.051], [0.035, 5.508, 10.026], [-3.202, 5.567, 10.02], [-3.159, 11.003, 10.084], [3.195, 3.706, 10.591], [-3.192, 9.135, 10.699], [1.609, 0.966, 10.713], [-4.805, 6.443, 10.752], [-3.204, 3.73, 10.699], [0.017, 3.683, 10.746], [-1.58, 6.412, 10.686], [3.116, 3.818, 12.469], [-5.148, 6.92, 12.587], [-1.335, 5.944, 12.543], [-6.266, 9.205, 12.658], [-3.039, 8.66, 12.691], [-3.613, 4.245, 12.544], [0.105, 3.447, 12.687], [-7.023, 7.565, 12.777], [-3.214, 6.368, 14.11], [-0.824, 7.746, 14.146], [-0.36, 1.583, 14.433], [1.98, 2.906, 14.386], [-1.796, 3.927, 14.153], [-4.579, 8.778, 14.699], [0.629, 5.308, 14.184], [-6.978, 7.404, 14.826], [0.088, 3.467, 16.189], [-2.52, 7.956, 16.143], [2.449, 4.896, 16.173], [-4.904, 6.624, 16.142], [-1.217, 5.689, 16.045], [3.729, 2.652, 16.261], [-3.64, 4.383, 16.085], [1.358, 1.292, 16.278], [-1.79, 3.955, 17.97], [-4.55, 8.745, 17.66], [0.6, 5.334, 17.974], [-6.946, 7.361, 17.67], [-3.141, 6.294, 17.989], [1.989, 2.946, 18.198], [-0.751, 7.67, 17.973], [-0.407, 1.565, 18.192], [-1.241, 5.773, 19.814], [-3.952, 10.467, 19.587], [-3.637, 4.385, 19.811], [-6.346, 9.084, 19.581], [-2.701, 8.303, 19.588], [2.385, 5.006, 19.826], [-5.101, 6.913, 19.584], [-0.007, 3.626, 19.825], [-3.198, 6.392, 21.402], [2.031, 2.861, 21.254], [-0.806, 7.775, 21.42], [-0.361, 1.482, 21.239], [-4.559, 8.752, 21.42], [0.61, 5.325, 21.748], [-6.951, 7.374, 21.421], [-1.78, 3.943, 21.754], [-2.747, 8.35, 23.262], [2.663, 4.546, 23.2], [-5.122, 6.978, 23.266], [0.253, 3.153, 23.197], [3.936, 2.332, 23.214], [-3.79, 4.684, 23.272], [1.53, 0.944, 23.211], [-1.423, 6.051, 23.269]]}, "structure_relaxed_in_r2scan": {"lattice_angstrom": [[4.783, 2.761, 0.0], [-7.971, 8.284, 0.0], [0.712, 1.682, 37.845]], "species": ["Ir", "Ir", "Ir", "Ir", "Ir", "Ir", "Ir", "Ir", "V", "V", "V", "V", "V", "V", "V", "V", "N", "N", "N", "N", "N", "N", "N", "N", "Ga", "Ga", "Ga", "N", "N", "N", "N", "Ga", "Ga", "Ga", "Ga", "N", "N", "N", "Ga", "Ga", "Ga", "Ga", "Ga", "Ga", "Ga", "N", "N", "N", "N", "N", "N", "N", "Ga", "Ga", "Ga", "Ga", "Ga", "Ga", "Ga", "N", "N", "N", "N", "N", "N", "N", "Ga", "Ga", "Ga", "Ga", "Ga", "Ga", "Ga", "N", "N", "N", "N", "N", "N", "N", "Ga", "Ga", "Ga", "Ga", "Ga", "Ga", "Ga", "N", "N", "N", "N", "N", "N", "N", "Ga", "Ga", "Ga", "Ga", "Ga", "Ga", "Ga", "N", "N", "N", "N", "N", "N", "N", "Ga", "Ga", "Ga", "Ga", "Ga", "Ga", "Ga", "N", "N", "N", "N", "N", "N", "N", "Ga", "Ga", "Ga", "Ga", "Ga", "Ga", "Ga", "N", "N", "N", "N", "N", "N", "N", "Ga", "V", "V", "V", "V", "V", "V", "N", "Ir", "Ir", "Ir", "Ir", "Ir", "Ir", "Ir", "Ir", "V", "V", "V", "V", "V", "V", "V", "V", "Ir", "Ir", "Ir", "Ir", "Ir", "Ir", "Ir", "Ir", "V", "V", "V", "V", "V", "V", "V", "V", "Ir", "Ir", "Ir", "Ir", "Ir", "Ir", "Ir", "Ir", "V", "V", "V", "V", "V", "V", "V", "V"], "cartesian_positions_angstrom": [[-0.084, 3.61, -12.736], [2.318, 4.968, -12.819], [-2.887, 8.444, -12.867], [-5.349, 7.183, -12.926], [3.69, 2.581, -12.815], [-3.883, 4.649, -12.96], [-1.463, 5.974, -12.961], [1.26, 1.261, -12.822], [-1.963, 4.194, -10.83], [-0.596, 1.697, -10.748], [0.285, 5.492, -10.876], [1.743, 3.063, -10.793], [-4.787, 8.862, -10.857], [-1.092, 7.99, -10.923], [-2.286, 10.306, -10.853], [-3.362, 6.678, -10.91], [2.261, 5.011, -10.726], [-3.909, 4.687, -10.902], [3.694, 2.542, -10.717], [1.375, 1.098, -10.07], [-1.543, 6.178, -10.08], [-0.1, 3.627, -9.996], [-2.963, 8.582, -10.04], [-5.187, 6.913, -10.052], [-0.009, 3.679, -8.062], [-3.164, 9.121, -8.109], [-4.839, 6.498, -8.116], [-3.226, 5.556, -7.502], [-3.18, 10.993, -7.492], [1.614, 2.777, -7.462], [0.023, 5.532, -7.467], [-6.4, 9.226, -8.1], [3.22, 3.711, -8.159], [-1.584, 6.414, -8.12], [-3.153, 3.696, -8.17], [-1.597, 2.767, -7.412], [-1.571, 8.248, -7.443], [-4.801, 8.315, -7.444], [-4.787, 8.293, -5.499], [-3.198, 5.528, -5.532], [-1.586, 8.272, -5.5], [-1.597, 2.762, -5.487], [0.009, 5.528, -5.514], [-0.001, -0.013, -5.526], [1.604, 2.767, -5.51], [-6.386, 9.206, -4.869], [-4.783, 6.448, -4.866], [-3.184, 9.198, -4.865], [-3.191, 3.694, -4.862], [-1.597, 6.432, -4.87], [3.198, 3.676, -4.862], [0.007, 3.686, -4.864], [-6.377, 9.204, -2.917], [-4.783, 6.443, -2.917], [-3.188, 9.204, -2.917], [-3.188, 3.682, -2.917], [-1.594, 6.443, -2.917], [3.188, 3.682, -2.917], [0.0, 3.682, -2.917], [-4.783, 8.284, -2.277], [-3.188, 5.522, -2.277], [-1.594, 8.284, -2.277], [-1.594, 2.761, -2.277], [0.0, 5.522, -2.277], [0.0, 0.0, -2.277], [1.594, 2.761, -2.277], [-4.783, 8.284, -0.32], [-3.188, 5.522, -0.32], [-1.594, 8.284, -0.32], [-1.594, 2.761, -0.32], [0.0, 5.522, -0.32], [0.0, 0.0, -0.32], [1.594, 2.761, -0.32], [-6.377, 9.204, 0.32], [-4.783, 6.443, 0.32], [-3.188, 9.204, 0.32], [-3.188, 3.682, 0.32], [-1.594, 6.443, 0.32], [3.188, 3.682, 0.32], [0.0, 3.682, 0.32], [-6.377, 9.204, 2.277], [-4.783, 6.443, 2.277], [-3.188, 9.204, 2.277], [-3.188, 3.682, 2.277], [-1.594, 6.443, 2.277], [3.188, 3.682, 2.277], [0.0, 3.682, 2.277], [-4.783, 8.284, 2.917], [-3.188, 5.522, 2.917], [-1.594, 8.284, 2.917], [-1.594, 2.761, 2.917], [0.0, 5.522, 2.917], [0.0, 0.0, 2.917], [1.594, 2.761, 2.917], [-4.781, 8.286, 4.866], [-3.187, 5.523, 4.864], [-1.595, 8.283, 4.866], [-1.594, 2.759, 4.867], [0.002, 5.524, 4.863], [0.0, -0.001, 4.869], [1.599, 2.762, 4.868], [-6.377, 9.204, 5.505], [-4.782, 6.443, 5.501], [-3.187, 9.202, 5.512], [-3.188, 3.683, 5.51], [-1.591, 6.44, 5.51], [3.192, 3.683, 5.521], [0.001, 3.683, 5.502], [0.002, 3.681, 7.443], [-3.186, 3.689, 7.456], [-1.586, 6.442, 7.458], [-4.788, 6.452, 7.446], [1.591, 0.913, 7.454], [3.199, 3.682, 7.479], [-3.188, 9.198, 7.466], [-1.593, 2.78, 8.102], [1.587, 2.76, 8.084], [-4.79, 8.281, 8.094], [-1.58, 8.275, 8.094], [0.01, 5.516, 8.104], [-3.192, 5.536, 8.095], [-3.179, 11.034, 8.113], [-1.594, 2.806, 10.054], [1.596, 2.759, 10.026], [-4.778, 8.308, 10.062], [-1.589, 8.275, 10.048], [0.044, 5.499, 10.049], [-3.212, 5.57, 10.033], [-3.151, 10.992, 10.083], [3.201, 3.698, 10.57], [-3.18, 9.131, 10.668], [1.604, 0.959, 10.708], [-4.809, 6.455, 10.732], [-3.202, 3.732, 10.694], [0.016, 3.673, 10.743], [-1.574, 6.415, 10.667], [3.166, 3.756, 12.468], [-5.154, 6.922, 12.607], [-1.416, 5.96, 12.509], [-6.272, 9.184, 12.678], [-3.033, 8.617, 12.728], [-3.58, 4.237, 12.559], [0.085, 3.482, 12.702], [-7.05, 7.537, 12.754], [-3.256, 6.338, 14.144], [-0.854, 7.708, 14.147], [-0.372, 1.602, 14.45], [1.977, 2.921, 14.385], [-1.822, 3.917, 14.169], [-4.591, 8.801, 14.66], [0.597, 5.313, 14.186], [-6.997, 7.439, 14.778], [0.071, 3.498, 16.243], [-2.564, 8.031, 16.107], [2.445, 4.889, 16.215], [-4.982, 6.708, 16.112], [-1.228, 5.692, 16.054], [3.749, 2.623, 16.238], [-3.641, 4.335, 16.115], [1.367, 1.262, 16.239], [-1.816, 3.979, 18.046], [-4.562, 8.741, 17.731], [0.571, 5.364, 18.056], [-6.957, 7.358, 17.729], [-3.167, 6.311, 17.886], [2.019, 2.879, 18.168], [-0.781, 7.695, 17.89], [-0.37, 1.492, 18.168], [-1.428, 6.062, 19.782], [-3.913, 10.382, 19.664], [-3.812, 4.684, 19.786], [-6.305, 9.004, 19.655], [-2.679, 8.23, 19.717], [2.454, 4.871, 19.701], [-5.067, 6.848, 19.716], [0.065, 3.487, 19.706], [-3.175, 6.332, 21.692], [2.024, 2.859, 21.255], [-0.79, 7.724, 21.667], [-0.373, 1.486, 21.24], [-4.577, 8.766, 21.596], [0.586, 5.35, 21.384], [-6.975, 7.397, 21.591], [-1.805, 3.966, 21.364], [-2.708, 8.298, 23.335], [2.534, 4.759, 23.2], [-5.107, 6.904, 23.337], [0.124, 3.367, 23.196], [3.78, 2.598, 23.215], [-3.558, 4.244, 23.315], [1.371, 1.206, 23.209], [-1.177, 5.627, 23.308]]}}], "notes_on_the_results": {"notes": ["in cell 1 the two interfaces together hold much more N than the semiconductor's formula gives, as the search could add and remove atoms; a real contact with less N to draw on could have another barrier", "at electron barriers under 0.29 eV the Fermi level is inside r²SCAN's own conduction band, whose electrons may hold the barrier up", "the search could add or remove atoms at the chemical potentials given, as if from a reservoir, and the interface energy includes what that gained; had the two crystals been their only source, with pure elements left over, the same cells would give 1.94 J/m², or less if those elements reacted in turn"]}, "run_times": ["structure search with the learned potential PET-MAD, 6 runs (106 to 216 atoms): 543 to 992 s each on 16 vCPUs (AMD EPYC).", "r²SCAN relaxation in our DFT code (192 atoms): 769 s on 16 vCPUs (AMD EPYC).", "r²SCAN single point in our DFT code (192 atoms): 2,229 s on 16 vCPUs (AMD EPYC)."]}